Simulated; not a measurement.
{"formula": "Li2SeO4", "space_group": "R-3", "property": "orbital make-up of the electronic states", "method": {"name": "r²SCAN, with Löwdin's projections of the states", "program": "our DFT code", "known_error": "In our tests on 61 crystals, our DFT code and VASP agreed within 0.05 eV on a centre and 1 point on a share nine times in ten, but another choice of orbitals often changes a share by 10 to 60% of itself, and typically moves a centre by 0.1 eV, or by 0.3 for an early metal's d and 0.7 for a metal's p."}, "notes": ["Our DFT code projects the states on free atoms' orbitals, made orthogonal by Löwdin's method, and our own script averages over energy, so counts and shares are approximate.", "A shell's centre is the mean energy of the middle 80% of its filled states, over all its element's atoms, and its marks are the means around their 10% and 90% points. Its count includes its share of the bonds, so a formally empty shell has one too.", "What a shell has below the lowest energy that is counted, as in the 2s bands of N, O and F, is left out, so its count can be short.", "Energies are from the valence-band top, and states are counted down to −12 eV. A shell may have gaps between its marks, so its centre is a mean and needn't be a level. Weight in a distant band can pull a mark far out, and the centre too.", "The shares of the highest filled and the lowest empty state are means over any states that are degenerate with them. Those within 0.3 eV can differ, since a flatter band nearby can outweigh that state.", "These states are calculated without spin–orbit coupling, which would split Se 4p.", "The remaining notes are on the crystal's structure and ground state.", "The gap in r²SCAN is typically 20 to 30% too narrow, by our tests."], "caution": "Some of these results are doubtful; see the notes after them.", "structure": {"cell": {"a": 13.954, "c": 9.306}, "sites": [["Li", "18f", 0.0163, 0.2081, 0.0856], ["Li", "18f", 0.0196, 0.212, 0.4154], ["Se", "18f", 0.0147, 0.2126, 0.7503], ["O", "18f", 0.0039, 0.3244, 0.7486], ["O", "18f", 0.0786, 0.2086, 0.8967], ["O", "18f", 0.0812, 0.2094, 0.606], ["O", "18f", 0.1042, 0.215, 0.2501]], "relaxed_in": "r²SCAN", "starting_structure": "a measured one from the Crystallography Open Database"}, "values": {"filled_shells": {"Se 4p": {"electrons_per_atom": 1.4, "centre_eV": -5.09, "lower_mark_eV": -5.3, "upper_mark_eV": -4.0}, "O 2p": {"electrons_per_atom": 5.0, "centre_eV": -1.93, "lower_mark_eV": -5.4, "upper_mark_eV": -0.2}}, "shares_within_0.3_eV_of_the_valence_band_top_percent": {"O 2p": 99, "the rest": 1}, "shares_within_0.3_eV_of_the_conduction_band_bottom_percent": {"O 2p": 30, "the rest": 70}, "shares_of_the_highest_filled_state_percent": {"O 2p": 99, "the rest": 1}, "shares_of_the_lowest_empty_state_percent": {"O 2p": 26, "the rest": 74}}, "ground_state": {"method": "r²SCAN", "program": "our DFT code", "energy_above_hull_meV_per_atom": 0, "magnetic_order": "none"}, "notes_on_the_results": {"notes": ["The rest of the states lies in shells that aren't named, such as most elements' outer s, or in no orbital, as between the atoms. At the conduction-band bottom it is so large that the named shells are a poor description. Most metals' empty p shells aren't projected on, so their neighbours' counts and shares take in part of that weight."]}, "run_times": {"this_property": ["Our DFT code, r²SCAN single point with density of states (42 atoms, 4×4×4 k-mesh, 8×8×8 k-mesh for the density of states): 71 s on 16 vCPUs (AMD EPYC)."]}}